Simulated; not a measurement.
{"formula": "V3Zn", "space_group": "Cmmm", "property": "electric field gradients and quadrupole couplings", "method": {"name": "r²SCAN", "program": "dft", "known_error": "In our tests on 74 crystals, none a known magnet or with a U, 83 quadrupole couplings lay typically 10% from the measured ones, but small ones can be far off, and in four salts with nearly degenerate d orbitals Fe's Mössbauer splittings were mostly 1.6 to 3 times too large."}, "notes": ["The gradients are for atoms at rest. Vzz is the tensor's principal value of largest size. A coupling is the size of eQVzz/h, for the isotope's tabulated quadrupole moment Q (Stone, IAEA, INDC(NDS)-0833, 2021). A site's number counts its element's sites in the structure's order.", "The gradients are those of the magnetic state, whose order, uneven filling of the orbitals or slight distortion can give a site a gradient or an asymmetry that the structure's symmetry forbids. Where it makes a site's atoms differ, the largest is given. An NQR line leaves out the hyperfine field of that order, which would split it."], "caution": "Some of these results are doubtful; see the notes after them.", "values": {"sites": {"V1": {"Vzz_1e21_V_per_m2": -0.72, "asymmetry": 0.69, "Vzz_axis": "along c", "isotope": "51V", "quadrupole_coupling_size_MHz": 0.908, "highest_NQR_line_MHz": 0.185}, "V2": {"Vzz_1e21_V_per_m2": -2.07, "asymmetry": 0.15, "Vzz_axis": "along a", "isotope": "51V", "quadrupole_coupling_size_MHz": 2.6, "highest_NQR_line_MHz": 0.555}, "Zn": {"Vzz_1e21_V_per_m2": -5.25, "asymmetry": 0.62, "isotope": "67Zn", "quadrupole_coupling_size_MHz": 15.5, "highest_NQR_line_MHz": 4.37}}}, "structure": {"cell": {"a": 3.118, "b": 3.973, "c": 8.647}, "sites": [["V", "2a", 0, 0, 0], ["V", "4l", 0, 0.5, 0.2466], ["Zn", "2d", 0, 0, 0.5]], "relaxed_in": "r²SCAN", "starting_structure": "a calculated one from the Alexandria database"}, "ground_state": {"method": "r²SCAN", "program": "dft", "energy_above_hull_meV_per_atom": 8, "magnetic_order": "antiferromagnetic", "kind_of_order_is_decided_in_this_method": false}, "notes_on_the_results": {"notes": ["By Löwdin's projections, V1's d orbitals hold 4.01 electrons, and dxy + dx²−y² − (dxz + dyz)/2 − dz² is +0.15, with z along the axis of Vzz; V2's d orbitals hold 4.11 electrons, and dxy + dx²−y² − (dxz + dyz)/2 − dz² is −0.03, with z along the axis of Vzz. These counts move charge from anions to cations, so they compare only between sites with like neighbours, and to about 0.03 electron. A positive imbalance makes Vzz more positive, but uneven p orbitals, which aren't counted, often outweigh it.", "At Zn, a coarser mesh of k-points may change the gradient by up to a quarter, or by 0.04 × 10²¹ V/m² where it is small.", "The remaining notes are on the crystal's structure and ground state.", "The magnetic order is undecided, since the lowest states are too close to rank with confidence. DFT often gives a metal weak moments that the real one lacks, so this one's may not be real."]}, "run_times": {"this_property": ["r²SCAN single point with electric field gradients, 2 runs (8 atoms, spin-polarised): 70 s (1,920 k-points) and 1.7 min (4,096 k-points) on 16 vCPUs (AMD EPYC).", "r²SCAN single point (8 atoms, 2,352 k-points, spin-polarised): 82 s on 16 vCPUs (AMD EPYC).", "Together these used 68 vCPU-minutes."]}}